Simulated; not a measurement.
{"series": "The ions of Cu(CNMe)X, in the gas", "what_changes": "the ligand X", "about": "These values are gathered from the members' own records, and the series may have further members that aren't given here. A pair of members is compared in the methods that have both. The methods disagree on it if two put it in opposite orders, each by more than any stated margin, and it's otherwise too close to tell if one is within that margin. Signs are counted likewise. A percentage is null where the mean size is within the margin. Agreement between methods doesn't show that they're right.", "quantities": [{"quantity": "the vertical ionisation energy, in eV", "methods_and_checks": ["Single points in PySCF, in a triple-zeta basis with diffuse functions (quadruple zeta for CCSD(T)), on ωB97X-D3(BJ) structures, with a shared spin–orbit shift and, unless the value is vertical, zero-point energy. A member may never have been made. The check that follows covers only the members that are marked as within it. On 24 measured vertical ionisation energies of transition metals' compounds (d⁰ and d¹⁰ halides and oxides, metallocenes and two carbonyls), ωB97M-V is off by a mean of 0.22 eV (2.3%), which passes the limit of 5% that was set beforehand, as do its trends."], "members": [{"member": "CuCp(CNMe) (X = Cp)", "ωB97M-V": 7.11, "PBE0-D3(BJ)": 7.05, "r²SCAN-D4": 7.04, "B2GP-PLYP-D3(BJ)": 7.19}, {"member": "CuCl(CNMe) (X = Cl)", "note": "The double hybrid lies 0.81 eV outside the other functionals' range for this value. Either side may be wrong, as where one determinant describes a species badly. In B2GP-PLYP-D3(BJ), CuCl(CNMe)⁺ at the neutral's structure slid away from the electronic state that it started in.", "ωB97M-V": 9.08, "PBE0-D3(BJ)": 8.94, "r²SCAN-D4": 8.89, "B2GP-PLYP-D3(BJ)": 9.89, "CCSD(T)": 9.32}, {"member": "Cu(acac)(CNMe) (X = acac, acetylacetonato)", "note": "The double hybrid lies 0.93 eV outside the other functionals' range for this value. Either side may be wrong, as where one determinant describes a species badly.", "ωB97M-V": 7.39, "PBE0-D3(BJ)": 7.15, "r²SCAN-D4": 6.99, "B2GP-PLYP-D3(BJ)": 8.31}, {"member": "Cu(nacnac)(CNMe) (X = nacnac, N,N'-dimethyl-2,4-pentanediiminato)", "note": "In the reference determinant of B2GP-PLYP-D3(BJ), Cu(nacnac)(CNMe)⁺ at the neutral's structure is a mixture of spins (⟨S²⟩ is 0.95, against 0.75 for a pure doublet), which makes B2GP-PLYP-D3(BJ) less sure.", "ωB97M-V": 6.15, "PBE0-D3(BJ)": 6.1, "r²SCAN-D4": 6.11, "B2GP-PLYP-D3(BJ)": 6.37}], "agreement": {"margin": 0.05, "all methods": {"on_each_member's_sign": {"agree": 4, "disagree": 0}, "on_each_pair's_order": {"agree": 5, "disagree": 0, "too_close_to_tell": 1}}, "PBE0-D3(BJ) against ωB97M-V": {"on_each_member's_sign": {"agree": 4, "disagree": 0}, "on_each_pair's_order": {"agree": 6, "disagree": 0}, "mean_difference": -0.123, "mean_absolute_difference_as_percent_of_the_mean_size": 1.6, "mean_absolute_difference_in_changes_between_members_as_percent_of_their_mean_size": 7.2}, "r²SCAN-D4 against ωB97M-V": {"on_each_member's_sign": {"agree": 4, "disagree": 0}, "on_each_pair's_order": {"agree": 5, "disagree": 0, "too_close_to_tell": 1}, "mean_difference": -0.175, "mean_absolute_difference_as_percent_of_the_mean_size": 2.4, "mean_absolute_difference_in_changes_between_members_as_percent_of_their_mean_size": 13.2}, "B2GP-PLYP-D3(BJ) against ωB97M-V": {"on_each_member's_sign": {"agree": 4, "disagree": 0}, "on_each_pair's_order": {"agree": 6, "disagree": 0}, "mean_difference": 0.508, "mean_absolute_difference_as_percent_of_the_mean_size": 6.8, "mean_absolute_difference_in_changes_between_members_as_percent_of_their_mean_size": 34.3}}}, {"quantity": "the adiabatic ionisation energy, in eV", "methods_and_checks": ["Single points in PySCF, in a triple-zeta basis with diffuse functions (quadruple zeta for CCSD(T)), on ωB97X-D3(BJ) structures, with a shared spin–orbit shift and, unless the value is vertical, zero-point energy. A member may never have been made. Each ion has the lowest form that any start reached. Other isomers weren't searched for, and may lie lower. The check that follows covers only the members that are marked as within it. On 23 measured adiabatic ionisation energies of transition metals' compounds (small oxides, carbonyls, Cp compounds and three monofluorides), ωB97M-V is off by a mean of 0.22 eV (2.9%), which passes the limit of 5% that was set beforehand, as do its trends."], "members": [{"member": "CuCp(CNMe) (X = Cp)", "ωB97M-V": 6.92, "PBE0-D3(BJ)": 6.93, "r²SCAN-D4": 6.97, "B2GP-PLYP-D3(BJ)": 7.1}, {"member": "CuCl(CNMe) (X = Cl)", "note": "ωB97M-V is 0.37 eV from CCSD(T) for this value, so the main value is unsure. The double hybrid lies 0.93 eV outside the other functionals' range for this value. Either side may be wrong, as where one determinant describes a species badly. Its own record has more doubts.", "ωB97M-V": 8.98, "PBE0-D3(BJ)": 8.87, "r²SCAN-D4": 8.88, "B2GP-PLYP-D3(BJ)": 9.91, "CCSD(T)": 9.35}, {"member": "Cu(acac)(CNMe) (X = acac, acetylacetonato)", "note": "The double hybrid lies 0.77 eV outside the other functionals' range for this value. Either side may be wrong, as where one determinant describes a species badly.", "ωB97M-V": 6.89, "PBE0-D3(BJ)": 6.75, "r²SCAN-D4": 6.75, "B2GP-PLYP-D3(BJ)": 7.67}, {"member": "Cu(nacnac)(CNMe) (X = nacnac, N,N'-dimethyl-2,4-pentanediiminato)", "note": "In the reference determinant of B2GP-PLYP-D3(BJ), Cu(nacnac)(CNMe)⁺ is a mixture of spins (⟨S²⟩ is 0.92, against 0.75 for a pure doublet), which makes B2GP-PLYP-D3(BJ) less sure.", "ωB97M-V": 6.02, "PBE0-D3(BJ)": 6.02, "r²SCAN-D4": 6.1, "B2GP-PLYP-D3(BJ)": 6.29}], "agreement": {"margin": 0.05, "all methods": {"on_each_member's_sign": {"agree": 4, "disagree": 0}, "on_each_pair's_order": {"agree": 5, "disagree": 1}}, "PBE0-D3(BJ) against ωB97M-V": {"on_each_member's_sign": {"agree": 4, "disagree": 0}, "on_each_pair's_order": {"agree": 5, "disagree": 0, "too_close_to_tell": 1}, "mean_difference": -0.06, "mean_absolute_difference_as_percent_of_the_mean_size": 0.9, "mean_absolute_difference_in_changes_between_members_as_percent_of_their_mean_size": 6.3}, "r²SCAN-D4 against ωB97M-V": {"on_each_member's_sign": {"agree": 4, "disagree": 0}, "on_each_pair's_order": {"agree": 5, "disagree": 0, "too_close_to_tell": 1}, "mean_difference": -0.0275, "mean_absolute_difference_as_percent_of_the_mean_size": 1.3, "mean_absolute_difference_in_changes_between_members_as_percent_of_their_mean_size": 9.1}, "B2GP-PLYP-D3(BJ) against ωB97M-V": {"on_each_member's_sign": {"agree": 4, "disagree": 0}, "on_each_pair's_order": {"agree": 5, "disagree": 0, "too_close_to_tell": 1}, "mean_difference": 0.54, "mean_absolute_difference_as_percent_of_the_mean_size": 7.5, "mean_absolute_difference_in_changes_between_members_as_percent_of_their_mean_size": 31.0}}}, {"quantity": "the adiabatic electron affinity, in eV", "methods_and_checks": ["Single points in PySCF, in a triple-zeta basis with diffuse functions (quadruple zeta for CCSD(T)), on ωB97X-D3(BJ) structures, with a shared spin–orbit shift and, unless the value is vertical, zero-point energy. A member may never have been made. Each ion has the lowest form that any start reached. Other isomers weren't searched for, and may lie lower. The check that follows covers only the members that are marked as within it. On 36 measured adiabatic electron affinities of transition metals' compounds (mostly oxides and carbonyls, with only two halides), ωB97M-V is off by a mean of 0.20 eV (9.8%), which passes the limit of 12% that was set beforehand, as do its trends."], "members": [{"member": "CuCp(CNMe) (X = Cp)", "note": "In ωB97M-V the anion lies above the neutral and a free electron, so it's at best metastable.", "ωB97M-V": -0.06, "PBE0-D3(BJ)": 0.06, "r²SCAN-D4": 0.05, "B2GP-PLYP-D3(BJ)": -0.18}, {"member": "CuCl(CNMe) (X = Cl)", "ωB97M-V": 0.48, "PBE0-D3(BJ)": 0.59, "r²SCAN-D4": 0.63, "B2GP-PLYP-D3(BJ)": 0.38, "CCSD(T)": 0.45}, {"member": "Cu(acac)(CNMe) (X = acac, acetylacetonato)", "note": "In ωB97M-V the anion lies above the neutral and a free electron, so it's at best metastable.", "ωB97M-V": -0.02, "PBE0-D3(BJ)": 0.07, "r²SCAN-D4": 0.12, "B2GP-PLYP-D3(BJ)": -0.16}, {"member": "Cu(nacnac)(CNMe) (X = nacnac, N,N'-dimethyl-2,4-pentanediiminato)", "note": "In ωB97M-V the anion lies above the neutral and a free electron, so it's at best metastable.", "ωB97M-V": -0.16, "PBE0-D3(BJ)": -0.08, "r²SCAN-D4": -0.01, "B2GP-PLYP-D3(BJ)": -0.32}], "agreement": {"margin": 0.05, "all methods": {"on_each_member's_sign": {"agree": 1, "disagree": 2, "too_close_to_tell": 1}, "on_each_pair's_order": {"agree": 5, "disagree": 0, "too_close_to_tell": 1}}, "PBE0-D3(BJ) against ωB97M-V": {"on_each_member's_sign": {"agree": 2, "disagree": 1, "too_close_to_tell": 1}, "on_each_pair's_order": {"agree": 5, "disagree": 0, "too_close_to_tell": 1}, "mean_difference": 0.1, "mean_absolute_difference_as_percent_of_the_mean_size": 55.6, "mean_absolute_difference_in_changes_between_members_as_percent_of_their_mean_size": 7.1}, "r²SCAN-D4 against ωB97M-V": {"on_each_member's_sign": {"agree": 1, "disagree": 0, "too_close_to_tell": 3}, "on_each_pair's_order": {"agree": 5, "disagree": 0, "too_close_to_tell": 1}, "mean_difference": 0.138, "mean_absolute_difference_as_percent_of_the_mean_size": 76.4, "mean_absolute_difference_in_changes_between_members_as_percent_of_their_mean_size": 6.6}, "B2GP-PLYP-D3(BJ) against ωB97M-V": {"on_each_member's_sign": {"agree": 3, "disagree": 0, "too_close_to_tell": 1}, "on_each_pair's_order": {"agree": 5, "disagree": 0, "too_close_to_tell": 1}, "mean_difference": -0.13, "mean_absolute_difference_as_percent_of_the_mean_size": 72.2, "mean_absolute_difference_in_changes_between_members_as_percent_of_their_mean_size": 10.2}}}, {"quantity": "the peak of the total cross section for ionisation by electrons, in Å²", "methods_and_checks": ["The binary-encounter-Bethe (BEB) model, on PySCF's Hartree–Fock orbitals with its threshold moved to DFT's ionisation energy, or on G₀W₀'s levels from ωB97X-D3(BJ). Both have core potentials beyond Ne. On 1 measured peak cross section of a transition metal's compound, BEB on Hartree–Fock's levels is off by 0.30 Å² (2.0%), but that is too few to judge."], "members": [{"member": "CuCp(CNMe) (X = Cp)", "BEB on Hartree–Fock's levels": 19.5, "BEB on G₀W₀'s levels": 23.2}, {"member": "CuCl(CNMe) (X = Cl)", "BEB on Hartree–Fock's levels": 11.8, "BEB on G₀W₀'s levels": 13.2}, {"member": "Cu(acac)(CNMe) (X = acac, acetylacetonato)", "BEB on Hartree–Fock's levels": 22.7, "BEB on G₀W₀'s levels": 27.4}, {"member": "Cu(nacnac)(CNMe) (X = nacnac, N,N'-dimethyl-2,4-pentanediiminato)", "BEB on Hartree–Fock's levels": 30.0, "BEB on G₀W₀'s levels": 36.0}], "agreement": {"BEB on G₀W₀'s levels against BEB on Hartree–Fock's levels": {"on_each_member's_sign": {"agree": 4, "disagree": 0}, "on_each_pair's_order": {"agree": 6, "disagree": 0}, "mean_difference": 3.95, "mean_absolute_difference_as_percent_of_the_mean_size": 18.8, "mean_absolute_difference_in_changes_between_members_as_percent_of_their_mean_size": 25.6}}}, {"quantity": "the mean static electronic polarisability, in Å³", "methods_and_checks": ["ωB97M-V without its VV10 term, in PySCF, with all electrons in x2c-TZVPPall and diffuse functions. The polarisability is the electronic part alone, from the dipole in small static fields. The check that follows covers only the members that are marked as within it. On 16 measured polarisabilities (of hydrides, halides, three metallocenes and OsO4), ωB97M-V is off by a mean of 0.31 Å³ (3.6%), which passes the limit of 6% that was set beforehand, as do its trends."], "members": [{"member": "CuCp(CNMe) (X = Cp)", "ωB97M-V": 17.4}, {"member": "CuCl(CNMe) (X = Cl)", "ωB97M-V": 10.8}, {"member": "Cu(acac)(CNMe) (X = acac, acetylacetonato)", "ωB97M-V": 19.5}, {"member": "Cu(nacnac)(CNMe) (X = nacnac, N,N'-dimethyl-2,4-pentanediiminato)", "ωB97M-V": 25.9}]}]}